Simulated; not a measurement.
{"formula": "ErNiGa2", "space_group": "Cmcm", "property": "optical response and colour of a metal", "method": {"name": "r²SCAN", "program": "our DFT code", "known_error": "In our tests on 21 metals, its reflectance near 633 nm missed the measured one by 4 percentage points in the median, but by 19 to 28 in copper, TiN and AuAl₂, and in an earlier test by 38 in VN."}, "notes": ["The spectrum is that of independent particles, without local fields or spin–orbit coupling. The free electrons' damping isn't calculated, but taken as 0.1 eV. The transitions between bands are smeared by 0.1 eV, and their lifetimes, which would smooth peaks and dips, are left out.", "A reflectance is a flat surface's at normal incidence, and the colour is that of its mirror reflection in daylight. They and ε are means over polarisations. The film is free-standing and has that mean ε, and the sunlight is AM1.5G. The sphere is far smaller than the wavelength, and a value for a range is a mean over photon energy. The dip is the lowest clear local minimum from 390 to 750 nm, and its place is only rough.", "The 4f electrons of Er are held in the core, so every transition from or to them is missing.", "The lowest plasmon is taken as the first energy at which ε₁ rises through zero with an ε₂ under 2, or under 5 if that zero is sharp. The strongest peak of energy loss can lie far higher. Over 8 eV ε₁ often grazes zero, so the plasmon can be many eV wide, and another zero could have counted. Its energy hasn't been tested against measurement.", "The remaining notes are on the crystal's structure and ground state.", "Er is calculated as trivalent, with its 4f electrons held in the core, so their moment and levels are left out. Its PAW file is pslibrary's, regenerated with an added f projector that was set by agreement with VASP."], "caution": "The crystal's structure or ground state is in some doubt; see the notes after the results.", "values": {"unscreened_plasma_energy_of_free_electrons_eV": 4.08, "least_unscreened_plasma_energy_over_polarisations_eV": 3.31, "polarisation_of_plasmon_and_onset": "along a", "lowest_plasmon_eV": 14.66, "interband_onset_eV": null, "reflectance_percent": {"450 nm": 48, "550 nm": 53, "633 nm": 60, "650 nm": 60}, "permittivity_at_633_nm": {"ε1": -3.9, "ε2": 25}, "dip_in_reflectance": {"wavelength_nm": 390, "reflectance_percent": 43}, "interband_ε2": {"0.5 eV": 44, "0.75 eV": 28, "1 eV": 20, "1.25 eV": 23, "1.5 eV": 26, "2 eV": 23, "3 eV": 12, "5 eV": 9.1}, "plasmonic_quality_−ε1/ε2_at_633_nm": 0.16, "colour_CIELAB": {"L*": 78, "a*": 4, "b*": 7, "C*": 8}, "sunlight_absorbed_by_an_opaque_piece_percent": 44, "daylight_through_a_10_nm_film_percent": 25, "width_of_hyperbolic_range_eV": 0.0, "absorption_of_a_small_sphere_in_water_um2_per_um3": {"400 to 700 nm": 16, "700 to 1350 nm": 5.1}, "mean_interband_ε2_from_800_to_2500_nm": 26}, "structure": {"cell": {"a": 4.077, "b": 9.922, "c": 6.57}, "sites": [["Er", "4c", 0, 0.0725, 0.25], ["Ni", "4c", 0, 0.7904, 0.25], ["Ga", "8f", 0, 0.3562, 0.054]], "relaxed_in": "r²SCAN", "starting_structure": "a calculated one from the Materials Project"}, "ground_state": {"method": "r²SCAN", "program": "our DFT code", "energy_above_hull_meV_per_atom": 0, "magnetic_order_without_4f_moments": "none"}, "notes_on_the_results": {"notes": ["The free electrons' plasma energy is 4.08 eV (4.9 along a, 3.9 along b and 3.3 along c). The plasmon is given for light polarised along a, where the crystal conducts best. That polarisation's ε₁ first rises through zero at 1.25 eV, but with an ε₂ of 10 that is too damped to count as a plasmon. The lowest zero that is sharp, or has little loss, is the plasmon at 14.66 eV.", "Up to 8 eV, the mean ε₂ of the transitions between bands has a local peak of 28 at 1.7 eV. For light polarised along a, the ε₂ of the transitions between bands is already over 1 at 0.3 eV, the lowest energy that is looked at, so no onset is given. A clear window, in which it stays under 1 just above the plasmon, is looked for only where the plasmon lies under 5 eV.", "At 633 nm, depending on the polarisation, it reflects 60% along a, 63% along b and 57% along c, a contrast of 5 points by the unrounded values.", "The absorption of a small sphere of it in water has no strong, clear peak between 0.5 and 5 eV, but rises to 58 μm² per μm³ by 5 eV. The sphere's plasmon needs ε₁ near −3.5 and a small ε₂.", "From 3.35 eV to 4.67 eV, ε₁ is negative for one polarisation and positive for another, and that is the widest of several such stretches. But to count as hyperbolic it has to be larger in size than ε₂ in both, and no such range is 0.05 eV wide. Within that stretch it comes nearest at 4.44 eV, where ε is 3.6 + 12i along a, −2.4 + 9.1i along b and −3.9 + 9.4i along c.", "The remaining notes are on the crystal's structure and ground state.", "Learned potentials relaxed some other structures of this formula and put them higher, and DFT didn't calculate them, so one may still be lower."]}, "run_times": {"this_property": ["Our DFT code, r²SCAN single point with independent-particle optics (8 atoms, 540 k-points, 60 empty bands): 44 min on 4 vCPUs (AMD EPYC)."]}}